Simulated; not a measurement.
{"conductor": "Mo (bcc)", "grain_boundary": "asymmetric 55.9° tilt boundary about [110], (-1 1 11)/(-7 7 5)", "series": ["Asymmetric tilt boundaries about [110] in Mo (bcc)", "The asymmetric 55.9° tilt boundary about [110], (-1 1 11)/(-7 7 5) in cubic conductors"], "method_of_the_energies": "Plane-wave PAW DFT in our DFT code, at 0 K, without vibrations or spin–orbit coupling. The periodic cell has 343 atoms, and two boundaries about 25 Å apart, which an inversion makes alike. r²SCAN relaxed its atoms (to 0.015 eV/Å, on a coarser mesh, and without the program's test for saddles) and its third vector. The energies are single points on a mesh of 18 k-points in the whole zone, in a single layer along the normal, with a Gaussian smearing of 0.15 eV extrapolated to none, and with the search for lower electronic states on. Those in PBEsol and RPBE are on r²SCAN's structures, scaled evenly to each method's own bulk volume. The plane waves fade out smoothly around 450 eV in r²SCAN, 450 eV in PBEsol and 450 eV in RPBE. The boundary's energy is the excess over the perfect crystal, on the same k-points in the plane, so that much of their error cancels.", "method_of_the_resistance": "Landauer transmission at zero bias between two semi-infinite perfect crystals, from plane-wave PAW DFT in our DFT code, in r²SCAN, PBEsol and LAK (the meta-GGA of Lebeda, Aschebrock and Kümmel), all on one structure. The junction's potential comes from a slab of 384 atoms, with about 15 Å or more of each crystal, k-points that span 38 Å or more, a Gaussian smearing of 0.1 eV and no search for lower electronic states. Each crystal's potential comes from a bulk run of its own. The plane waves fade out smoothly around 450 eV in r²SCAN, 300 eV in PBEsol and 570 eV in LAK. The conductance per area, G, is averaged over the electrons' energies at 300 K, with the atoms at rest, and is summed over 46 inequivalent k-points in r²SCAN, on a fixed mesh of 22×4. With G₁ and G₂ the perfect crystals' ballistic conductances, the specific resistance is 1/G − (1/G₁ + 1/G₂)/2, a formula that takes the arriving electrons' directions to be randomised. 1 fΩ m² is 10⁻¹⁵ Ω m². The junction is one boundary of the periodic cell, cut midway to the next on each side, and not relaxed again. The program's second, refined self-consistent run was left out.", "structure_found_by": "Learned potentials only proposed the structures. 2 independent searches, and one more from their best, made 2,136 trials on the learned NEP89 and PET-MAD-XS, many with annealing, that varied the grains' slide and the boundary's number of atoms. The learned PET-MAD ranked the best. r²SCAN relaxed 5 candidates, and this is the lowest that ended soundly, as the relaxation's mesh ranked them. No larger repeat was tried, and the search kept the boundary to a layer about 10 Å thick.", "tests": "These tests began from our usual meshes, which have a single layer of k-points along the normal. We tested one randomly drawn high-angle boundary in each of nine conductors, in r²SCAN. Grains about 1.7 times as thick changed the energy by at most 3%. Outside MoSi2, they changed the resistance by 4% in Cu and by under 2% in the rest. In six, 18 Å of each crystal in place of 11, and a finer sum over k-points, each changed the resistance by under 1%. MoSi2's changed by 7% with a longer slab and by 2% with a finer sum. Searches twice as long, from other seeds, changed the energy by at most 1.9% for eight boundaries in elemental metals and eight in compounds, but two of their resistances by 5 and 9%. For one boundary each in CoAl, RhAl, IrAl, NiSi and NiSi2, 22 Å of each crystal in place of 15 changed the resistance by at most 0.4%, though a crystal's potential had strayed by up to 0.5 eV. On 15 ordered grain boundaries in 11 conductors, 25 Å of each crystal in the slab changed the resistance by at most 0.5%. As a second code, SIESTA with TBtrans repeated 21 of our smaller general boundaries and faults in PBEsol, on the same structures and by the same formula. Of those, 9 had guests, and all were drawn at random. Our DFT code's whole resistance differed from SIESTA's by a median 0.9%, and by at most 19%.", "lab_check": "This method missed its lab check. As a share of what measured polycrystals show for each boundary crossed, which is itself uncertain by up to twofold, the median resistance of three to five clean general boundaries was about 110% in Al, 30% in Cu and 30% in Ni. Against less certain measurements it was about 110% in Ag, 50% in Au and 90% in Mo. In Zn the search gave too few boundaries to compare. Earlier studies by this method missed too, as real boundaries in bulk metals resisted more than the calculated ones. These energies haven't been compared with measurements.", "geometry": {"chosen": "As one of a series of tilts about [110], with unlike planes on the two sides.", "lower grain": {"plane": "(-1 1 11)", "along_x": "[-1 -1 0]"}, "upper grain": {"plane": "(-7 7 5)", "along_x": "[-1 -1 0]"}, "disorientation_deg": 55.9, "that_smallest_equivalent_rotation's_axis_from_the_boundary's_normal_deg": 90, "sigma": 41, "largest_strain_of_either_grain_in_the_plane_percent": 0.0, "r²SCAN_lattice_constants_A": [3.151, 3.151, 3.151]}, "energy_J_m2": {"r²SCAN": 2.1, "PBEsol": 2.05, "RPBE": 1.88}, "resistance": {"r²SCAN": {"specific_resistance_fOhm_m2": 0.998, "conductance_per_fOhm_m2": 0.5515, "perfect_crystal's_ballistic_conductance_per_fOhm_m2": {"lower grain": 1.25, "upper grain": 1.21}, "percent_of_channels_reflected": {"lower grain": 55.7, "upper grain": 54.3}, "percent_that_must_reflect_for_want_of_a_channel_at_the_same_wavevector_of_this_cell": {"lower grain": 9.0, "upper grain": 6.0}, "change_in_the_resistance_on_every_other_k_point_percent": 1.1}, "PBEsol": {"specific_resistance_fOhm_m2": 0.95, "conductance_per_fOhm_m2": 0.5751, "perfect_crystal's_ballistic_conductance_per_fOhm_m2": {"lower grain": 1.29, "upper grain": 1.25}, "percent_of_channels_reflected": {"lower grain": 55.3, "upper grain": 53.9}, "percent_that_must_reflect_for_want_of_a_channel_at_the_same_wavevector_of_this_cell": {"lower grain": 9.0, "upper grain": 6.0}, "change_in_the_resistance_on_every_other_k_point_percent": 0.9}, "LAK": {"specific_resistance_fOhm_m2": 1.06, "conductance_per_fOhm_m2": 0.5251, "perfect_crystal's_ballistic_conductance_per_fOhm_m2": {"lower grain": 1.2, "upper grain": 1.16}, "percent_of_channels_reflected": {"lower grain": 56.2, "upper grain": 54.6}, "percent_that_must_reflect_for_want_of_a_channel_at_the_same_wavevector_of_this_cell": {"lower grain": 8.0, "upper grain": 5.0}, "change_in_the_resistance_on_every_other_k_point_percent": 1.0}}, "its_range_across_methods_as_percent_of_their_mean": 10.5, "resistivity_that_one_such_boundary_across_a_line_every_10_nm_would_add_uOhm_cm": {"r²SCAN": 9.98, "PBEsol": 9.5, "LAK": 10.6}, "resistance_over_that_of_a_wall_that_scatters_every_electron_at_random": {"r²SCAN": 1.2, "PBEsol": 1.2, "LAK": 1.2}, "copper_by_the_same_methods": {"of": "the same boundary", "specific_resistance_fOhm_m2": {"r²SCAN": 0.128, "PBEsol": 0.128, "LAK": 0.131}, "this_one's_over_that": {"r²SCAN": 7.8, "PBEsol": 7.4, "LAK": 8.1}}, "another_form_of_this_boundary": {"about": "In r²SCAN, the highest form on which one of the searches ended, as the relaxation's mesh ranked them.", "energy_J_m2": 2.11, "specific_resistance_fOhm_m2": 1.01}, "the_boundary": {"about": "In r²SCAN, against the perfect crystal with as many atoms. An atom is disturbed if its dozen or so nearest neighbours lie, as a root mean square, over 0.27 Å from their places on either side.", "repeat's_area_A2": 110.1, "excess_volume_A3_per_A2": 0.25, "disturbed_atoms_per_nm2": 30.9, "thickness_of_their_layer_A": 7.2, "change_in_pairs_within_3.8_A_per_nm2": {"Mo–Mo": -10.0}, "shortest_distances_A": {"Mo–Mo": {"here": 2.41, "in_the_bulk": 2.73}}, "roomiest_hole's_distance_to_its_atoms_A": {"here": 2.2, "in_the_bulk": 1.76}}, "structure": {"repeat_in_the_plane_A": [[4.4559, 0.0, 0.0], [2.2279, 24.709, 0.0]], "lower_crystal": {"fills_the_heights_below_A": 0.0, "vectors_A": [[-4.4559, 0.0, 0.0], [2.228, -24.709, 0.0], [0.0, 11.2496, 0.142]], "atoms_A": [["Mo", 1.114, 6.73, -0.071]]}, "atoms_between_A": [["Mo", 5.571, 17.989, 0.099], ["Mo", 3.342, 4.511, 0.2], ["Mo", 3.343, 15.776, 0.385], ["Mo", 1.114, 2.304, 0.5], ["Mo", 5.571, 13.563, 0.649], ["Mo", 3.343, 0.101, 0.787], ["Mo", 3.343, 11.35, 0.911], ["Mo", 3.342, 22.606, 1.072], ["Mo", 1.114, 9.134, 1.168], ["Mo", 5.571, 20.395, 1.363], ["Mo", 3.343, 6.92, 1.461], ["Mo", 3.343, 18.185, 1.661], ["Mo", 1.115, 4.708, 1.759], ["Mo", 5.571, 15.977, 1.952], ["Mo", 3.343, 2.503, 2.065], ["Mo", 3.344, 13.767, 2.219], ["Mo", 1.115, 0.301, 2.355], ["Mo", 1.116, 11.555, 2.472], ["Mo", 5.571, 22.804, 2.635], ["Mo", 3.343, 9.338, 2.733], ["Mo", 3.343, 20.594, 2.926], ["Mo", 1.116, 7.119, 3.009], ["Mo", 5.571, 18.383, 3.22], ["Mo", 3.344, 4.906, 3.326], ["Mo", 3.344, 16.178, 3.518], ["Mo", 1.116, 2.704, 3.644], ["Mo", 5.572, 13.972, 3.777], ["Mo", 3.344, 0.504, 3.929], ["Mo", 3.344, 11.762, 4.032], ["Mo", 3.344, 23.007, 4.203], ["Mo", 1.116, 9.543, 4.277], ["Mo", 5.572, 20.791, 4.48], ["Mo", 3.344, 7.32, 4.569], ["Mo", 3.344, 18.579, 4.788], ["Mo", 1.116, 5.102, 4.877], ["Mo", 5.572, 16.376, 5.091], ["Mo", 3.344, 2.904, 5.216], ["Mo", 3.344, 14.175, 5.356], ["Mo", 1.117, 0.705, 5.501], ["Mo", 1.116, 11.967, 5.594], ["Mo", 5.572, 23.208, 5.761], ["Mo", 3.344, 9.748, 5.841], ["Mo", 3.344, 20.987, 6.046], ["Mo", 1.117, 7.518, 6.1], ["Mo", 5.572, 18.773, 6.339], ["Mo", 3.344, 5.305, 6.451], ["Mo", 3.344, 16.573, 6.674], ["Mo", 1.116, 3.11, 6.81], ["Mo", 5.572, 14.374, 6.919], ["Mo", 3.344, 0.917, 7.084], ["Mo", 3.345, 12.174, 7.165], ["Mo", 3.344, 23.41, 7.324], ["Mo", 1.117, 9.951, 7.369], ["Mo", 5.572, 21.182, 7.581], ["Mo", 3.345, 7.731, 7.656], ["Mo", 3.344, 18.96, 7.918], ["Mo", 1.117, 5.497, 7.968], ["Mo", 5.572, 16.766, 8.252], ["Mo", 3.344, 3.31, 8.401], ["Mo", 3.345, 14.579, 8.525], ["Mo", 1.117, 1.13, 8.666], ["Mo", 1.117, 12.365, 8.72], ["Mo", 5.572, 23.611, 8.867], ["Mo", 3.345, 10.153, 8.939], ["Mo", 1.117, 7.961, 9.142], ["Mo", 3.344, 21.381, 9.144], ["Mo", 5.572, 19.134, 9.443], ["Mo", 3.345, 5.708, 9.529], ["Mo", 3.344, 16.955, 9.86], ["Mo", 1.116, 3.535, 10.041], ["Mo", 5.573, 14.773, 10.09], ["Mo", 3.344, 1.332, 10.254], ["Mo", 3.345, 12.553, 10.289], ["Mo", 3.344, 23.8, 10.406], ["Mo", 1.118, 10.349, 10.442], ["Mo", 5.571, 21.58, 10.645], ["Mo", 3.346, 8.106, 10.729], ["Mo", 1.117, 5.996, 10.915], ["Mo", 3.344, 19.328, 11.01], ["Mo", 5.572, 17.17, 11.465], ["Mo", 3.346, 14.952, 11.72], ["Mo", 3.345, 3.846, 11.769], ["Mo", 1.116, 1.48, 11.822], ["Mo", 5.574, 12.714, 11.832], ["Mo", 5.572, 23.949, 11.932], ["Mo", 3.347, 10.432, 12.055], ["Mo", 1.118, 8.227, 12.161], ["Mo", 3.344, 21.674, 12.222], ["Mo", 5.57, 19.603, 12.434], ["Mo", 5.575, 15.188, 13.183], ["Mo", 1.117, 5.264, 13.212], ["Mo", 3.345, 17.423, 13.327], ["Mo", 3.346, 12.752, 13.387], ["Mo", 3.346, 1.588, 13.405], ["Mo", 3.347, 6.707, 13.415], ["Mo", 1.119, 10.576, 13.42], ["Mo", 3.345, 23.949, 13.447], ["Mo", 5.572, 21.769, 13.696], ["Mo", 1.116, 2.902, 14.241], ["Mo", 5.576, 18.482, 14.594], ["Mo", 1.118, 8.128, 14.641], ["Mo", 5.575, 13.222, 14.754], ["Mo", 3.345, 4.32, 14.921], ["Mo", 5.573, 23.986, 14.942], ["Mo", 3.346, 19.999, 15.062], ["Mo", 3.347, 9.613, 15.089], ["Mo", 3.346, 14.871, 15.113], ["Mo", 1.117, 0.66, 15.635], ["Mo", 1.117, 5.746, 15.733], ["Mo", 5.574, 16.194, 15.819], ["Mo", 1.117, 10.961, 15.97], ["Mo", 5.573, 21.394, 16.173], ["Mo", 3.344, 2.01, 16.284], ["Mo", 3.345, 7.143, 16.401], ["Mo", 3.346, 17.628, 16.507], ["Mo", 3.346, 12.387, 16.574], ["Mo", 3.344, 22.846, 16.739], ["Mo", 1.116, 3.399, 16.98], ["Mo", 1.117, 8.57, 17.157], ["Mo", 5.573, 13.847, 17.26], ["Mo", 5.572, 19.01, 17.293], ["Mo", 5.572, 24.266, 17.571], ["Mo", 3.344, 4.775, 17.682], ["Mo", 3.344, 9.969, 17.852], ["Mo", 3.345, 15.239, 17.873], ["Mo", 3.345, 20.417, 17.989], ["Mo", 1.115, 0.961, 18.256], ["Mo", 1.115, 6.167, 18.412], ["Mo", 5.573, 16.646, 18.561], ["Mo", 1.116, 11.396, 18.563], ["Mo", 5.571, 21.827, 18.75], ["Mo", 3.343, 2.374, 18.959], ["Mo", 3.344, 7.576, 19.114], ["Mo", 3.344, 12.813, 19.226], ["Mo", 3.344, 18.029, 19.279], ["Mo", 3.343, 23.222, 19.472], ["Mo", 1.115, 3.761, 19.676], ["Mo", 1.116, 8.982, 19.845], ["Mo", 5.572, 14.231, 19.906], ["Mo", 5.571, 19.426, 20.0], ["Mo", 5.571, 24.648, 20.206], ["Mo", 3.343, 5.173, 20.391], ["Mo", 3.343, 10.391, 20.53], ["Mo", 3.344, 15.63, 20.585], ["Mo", 3.343, 20.827, 20.722], ["Mo", 1.115, 1.342, 20.934], ["Mo", 1.115, 6.57, 21.103], ["Mo", 1.115, 11.806, 21.23], ["Mo", 5.57, 17.029, 21.297], ["Mo", 5.57, 22.232, 21.459], ["Mo", 3.343, 2.756, 21.658], ["Mo", 3.343, 7.981, 21.821], ["Mo", 3.343, 13.215, 21.915], ["Mo", 3.343, 18.428, 22.001], ["Mo", 3.343, 23.64, 22.182], ["Mo", 1.115, 4.164, 22.372], ["Mo", 1.115, 9.385, 22.521], ["Mo", 5.571, 14.619, 22.605], ["Mo", 5.57, 19.827, 22.722], ["Mo", 3.342, 0.339, 22.909], ["Mo", 3.342, 5.57, 23.09], ["Mo", 3.343, 10.795, 23.224], ["Mo", 3.342, 16.021, 23.304], ["Mo", 3.342, 21.232, 23.445], ["Mo", 1.115, 1.75, 23.628], ["Mo", 1.115, 6.977, 23.801], ["Mo", 1.115, 12.197, 23.92], ["Mo", 5.571, 17.42, 24.008], ["Mo", 5.57, 22.64, 24.16], ["Mo", 3.343, 3.159, 24.345], ["Mo", 3.343, 8.38, 24.509], ["Mo", 3.342, 13.602, 24.613]], "upper_crystal": {"fills_the_heights_above_A": 24.684, "vectors_A": [[4.4559, 0.0, 0.0], [-2.228, 24.709, 0.0], [0.0, 5.223, 0.142]], "atoms_A": [["Mo", 3.342, 13.602, 24.613]]}}, "run_times": ["r²SCAN relaxation of the bulk, in our DFT code (1 atoms): 6 s on 16 vCPUs (AMD EPYC).", "search for the boundary's low forms, on the learned potentials NEP89, PET-MAD-XS and PET-MAD, 3 runs: 3,525 to 3,638 s each on 32 vCPUs (AMD EPYC).", "r²SCAN relaxation of a form of the boundary, in our DFT code, 5 runs (338 to 345 atoms): 25 to 29 s each on one H100.", "r²SCAN single points of the grains' perfect crystals, in our DFT code (1 atoms): 6 s on one H100.", "r²SCAN single point of the bicrystal, in our DFT code, 2 runs (343 atoms): 129 to 134 s each on one H100.", "r²SCAN single points of the grains' perfect crystals, in our DFT code (1 atoms): 70 s on 16 vCPUs (Intel Xeon 6975P-C).", "PBEsol relaxation of the bulk, in our DFT code (1 atoms): 7 s on 16 vCPUs (AMD EPYC).", "PBEsol single point of the bicrystal, in our DFT code (343 atoms): 77 s on one H100.", "PBEsol single points of the grains' perfect crystals, in our DFT code (1 atoms): 24 s on 16 vCPUs (Intel Xeon 6975P-C).", "RPBE relaxation of the bulk, in our DFT code (1 atoms): 9 s on 16 vCPUs (AMD EPYC).", "RPBE single point of the bicrystal, in our DFT code (343 atoms): 69 s on one H100.", "RPBE single points of the grains' perfect crystals, in our DFT code (1 atoms): 41 s on 16 vCPUs (Intel Xeon).", "r²SCAN transmission in our DFT code, 2 runs (384 atoms): 473 to 478 s each on one H100.", "PBEsol transmission in our DFT code (384 atoms): 393 s on one H100.", "LAK transmission in our DFT code (384 atoms): 981 s on one H100."]}